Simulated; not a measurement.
{"formula": "C8H6N4OS", "space_group": "P-1", "property": "Bader charges", "method": {"name": "r²SCAN+rVV10, with Bader's analysis of the density", "program": "our DFT code", "known_error": "In our tests on over 100 crystals, our DFT code's and VASP's mean charges of an element differed by 0.01 e in the median, and by about 0.3 e at most, in perchlorates, where our DFT code's match a calculation with all the electrons."}, "notes": ["Sites are numbered by element in the order of the structure's list, and are given only where an element's atoms differ by 0.05 e or more.", "A Bader charge is not an oxidation state: in a salt it's usually smaller, and in an alloy it also counts how the atoms share the space.", "Our own script averages the atoms' charges, and gives any maximum of the density on a bond between two like atoms of a non-metal or metalloid to those atoms.", "The remaining notes are on the crystal's structure and ground state.", "In a crystal of molecules, the gap in r²SCAN+rVV10 was typically 35 to 45% narrower than by G₀W₀ in our tests."], "values": {"mean_charges_e": {"C": 0.53, "H": 0.12, "O": -1.33, "N": -1.27, "S": 1.43}, "charges_of_unlike_sites_e": {"C1": 0.54, "C2": 0.56, "C3": 0.55, "C4": 0.46, "C5": 0.45, "C6": 0.56, "C7": 0.57, "C8": 0.58, "H1": 0.12, "H2": 0.13, "H3": 0.11, "H4": 0.14, "H5": 0.09, "H6": 0.14}, "mean_basin_volumes_Å3": {"C": 9.5, "H": 5.7, "O": 16.5, "N": 16.6, "S": 15.1}}, "structure": {"cell": {"a": 5.837, "b": 7.216, "c": 10.643, "alpha": 79.56, "beta": 87.18, "gamma": 73.17}, "sites": [["C", "2i", 0.0556, 0.0412, 0.3377], ["C", "2i", 0.1003, 0.0749, 0.65], ["C", "2i", 0.1612, 0.266, 0.9946], ["C", "2i", 0.258, 0.6932, 0.6526], ["C", "2i", 0.3639, 0.3529, 0.8189], ["C", "2i", 0.3685, 0.2222, 0.0667], ["C", "2i", 0.4263, 0.6924, 0.1107], ["C", "2i", 0.4164, 0.807, 0.6362], ["H", "2i", -0.0048, 0.2469, 0.0381], ["H", "2i", 0.0312, 0.2315, 0.649], ["H", "2i", 0.2475, 0.9753, 0.3325], ["H", "2i", 0.2611, 0.6746, 0.1558], ["H", "2i", 0.3677, 0.1694, 0.1685], ["H", "2i", 0.3933, 0.2579, 0.3769], ["O", "2i", 0.3687, 0.6036, 0.3829], ["N", "2i", 0.0241, 0.7651, 0.6653], ["N", "2i", 0.1586, 0.3325, 0.869], ["N", "2i", 0.3358, 0.9996, 0.6377], ["N", "2i", 0.4253, 0.7573, 0.9849], ["S", "2i", 0.3713, 0.4329, 0.647]], "relaxed_in": "r²SCAN+rVV10", "starting_structure": "a measured one from the Crystallography Open Database"}, "ground_state": {"method": "r²SCAN+rVV10", "program": "our DFT code", "energy_above_hull_meV_per_atom": 350, "magnetic_order": "none"}, "notes_on_the_results": {"notes": ["The remaining notes are on the crystal's structure and ground state.", "Its volume ends 6% smaller than in the measured structure from which it began. The calculation leaves out thermal and zero-point expansion."]}, "run_times": {"this_property": ["Our DFT code, r²SCAN+rVV10 single point with Bader charges (40 atoms, 105 k-points): 26 s on 16 vCPUs (AMD EPYC)."]}}